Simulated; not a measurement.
{"formula": "Rb2Au2ZrTe4", "space_group": "C222", "property": "Bader charges", "method": {"name": "r²SCAN+rVV10, with Bader's analysis of the density", "program": "our DFT code", "known_error": "In our tests on over 100 crystals, our DFT code's and VASP's mean charges of an element differed by 0.01 e in the median, and by about 0.3 e at most, in perchlorates, where our DFT code's match a calculation with all the electrons."}, "notes": ["A Bader charge is not an oxidation state: in a salt it's usually smaller, and in an alloy it also counts how the atoms share the space.", "Our own script averages the atoms' charges, and gives any maximum of the density on a bond between two like atoms of a non-metal or metalloid to those atoms.", "The values leave out spin–orbit coupling.", "The remaining notes are on the crystal's structure and ground state.", "The gap in r²SCAN+rVV10 is typically 20 to 30% too narrow, by our tests."], "values": {"mean_charges_e": {"Rb": 0.8, "Au": -0.41, "Zr": 1.69, "Te": -0.62}, "mean_basin_volumes_Å3": {"Rb": 29.1, "Au": 28.2, "Zr": 16.1, "Te": 42.0}}, "structure": {"cell": {"a": 6.363, "b": 14.767, "c": 6.357}, "sites": [["Rb", "4k", 0.25, 0.25, 0.2529], ["Au", "2a", 0, 0, 0], ["Au", "2c", 0.5, 0, 0.5], ["Zr", "2b", 0, 0.5, 0], ["Te", "8l", 0.2496, 0.39, 0.7509]], "relaxed_in": "r²SCAN+rVV10", "starting_structure": "a calculated one from the Open Quantum Materials Database"}, "ground_state": {"method": "r²SCAN+rVV10", "program": "our DFT code", "energy_above_hull_meV_per_atom": 3, "magnetic_order": "none"}, "run_times": {"this_property": ["Our DFT code, r²SCAN+rVV10 single point with Bader charges (9 atoms, 144 k-points): 28 s on 4 vCPUs (AMD EPYC)."]}}